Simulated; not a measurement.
{"formula": "Li2MgNpS4", "space_group": "P2/m", "property": "effective masses", "method": {"name": "r²SCAN without spin–orbit coupling or phonons, as the bare bands' conductivity masses, averaged over each edge's carriers at 300 K", "program": "The DFT code and BoltzTraP2 26.3.1", "known_error": "We have no test on magnets or on bands as narrow as its electrons', whose masses depend strongly on the functional, and whose real carriers often hop as small polarons."}, "notes": ["A carrier's mass is the harmonic mean over directions.", "The distance to the next band is the least at one k-point, among the states within 0.1 eV of the edge.", "The moments are held in their order, which a real crystal may have lost at 300 K. Another order, even of nearly the same energy, can halve or double a heavy mass.", "Values are capped at 50 mₑ. A heavier mass is only rough, and the interpolation's noise can make it far too light.", "In reality an actinide's 5f bands are much changed by spin–orbit coupling and by correlation, which are left out, so the figures for any edge that is made of them are only a rough guide.", "The remaining notes are on the crystal's structure and ground state.", "A partly filled 5f shell has several states in r²SCAN, and a calculation can end in one that is up to 0.1 eV per atom above the lowest, with another gap and another ranking of the magnetic orders.", "The ground state's moments on neptunium are the spins alone, without the orbital moments that spin–orbit coupling brings. The real moments on neptunium, and their order, may be quite different, or they may vanish.", "r²SCAN puts the filled 5f levels of neptunium too high and the empty ones too low, so the real gap may be much wider than r²SCAN's.", "r²SCAN can choose the wrong magnetic order, or give one to a crystal that really has none."], "caution": "Some of these results are doubtful; see the notes after them.", "structure": {"cell": {"a": 6.502, "b": 3.869, "c": 6.497, "beta": 108.89}, "sites": [["Li", "1a", 0, 0, 0], ["Li", "1e", 0.5, 0.5, 0], ["Mg", "1f", 0, 0.5, 0.5], ["Np", "1g", 0.5, 0, 0.5], ["S", "2m", 0.2404, 0, 0.7394], ["S", "2n", 0.2475, 0.5, 0.2492]], "relaxed_in": "r²SCAN", "starting_structure": "a calculated one from the Alexandria database"}, "values": {"electron_mass_mₑ": 9.1, "electron_masses_by_direction_mₑ": {"along b": 3.3, "at 2° from the normal to the bc plane": "over 50", "at 2° from c": "over 50"}, "electron_density_of_states_mass_mₑ": 17, "effective_density_of_conduction_states_at_300_K_per_cm3": 1.8e+21, "distance_to_the_next_conduction_band_of_its_spin_eV": 0.0, "hole_mass_mₑ": 2.5, "hole_masses_by_direction_mₑ": {"along b": 0.87, "at 16° from a": 33, "at 16° from the normal to the ab plane": 42}, "hole_density_of_states_mass_mₑ": 4.2, "effective_density_of_valence_states_at_300_K_per_cm3": 2.1e+20, "distance_to_the_next_valence_band_of_its_spin_eV": 0.13}, "ground_state": {"method": "r²SCAN", "program": "dft", "energy_above_hull_meV_per_atom": 5, "magnetic_order": "antiferromagnetic"}, "notes_on_the_results": {"notes": ["Electrons: 3.26 mₑ along b, 88 at 2° from the normal to the bc plane and 92 at 2° from c, with a harmonic mean of 9.12. Their density-of-states mass, with all bands and valleys, is 17.2 mₑ. At the edge's own wavevector, the next band of its spin lies 0.17 eV higher. Among the states within 0.1 eV of the edge, that vertical distance falls to zero.", "The gap of these bands, 1.21 eV, is well under HSE06's, 2.52, so their edges may be other states than the real ones, or have other shapes.", "The magnetic cell is twice as large as the crystal's primitive cell. That folds the bands, so the next band can be the same one, brought from another wavevector."]}, "run_times": {"this_property": ["r²SCAN single point with band energies, 6 runs (16 atoms, 120 k-points, spin-polarised): from 50 s (bands at 1 k-point) to 2.0 min (bands at 320 k-points) on 16 vCPUs (Intel Xeon), summing to 9.4 min.", "BoltzTraP2, band interpolation and Boltzmann transport (16 atoms, 14 bands, 565 irreducible k-points): 5 s on 4 vCPUs (AMD EPYC).", "Together these used 2.5 vCPU-hours."]}}